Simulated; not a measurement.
{"series": "CHCHCHCHC* → CHCHC* + C2H2*, on the clean faces of conductors", "what_changes": "the face", "about": "These values are gathered from the members' own records, and the series may have further members that aren't given here. A pair of members is compared in the methods that have both. The methods disagree on it if two put it in opposite orders, each by more than any stated margin, and it's otherwise too close to tell if one is within that margin. Signs are counted likewise. A percentage is null where the mean size is within the margin. Agreement between methods doesn't show that they're right.", "quantities": [{"quantity": "the reaction's energy, in eV", "methods_and_checks": ["Plane-wave PAW DFT. rev-vdW-DF2 made the structures and vibrations, from starts that learned potentials proposed, and r²SCAN+rVV10, optB88-vdW and RPBE are single points on those structures. optB88-vdW is close kin to rev-vdW-DF2, so their agreement shows little, and RPBE has no dispersion, so it binds large fragments too weakly. A star marks what is adsorbed. Each fragment is alone in its cell on a clean face, where a film that grows is crowded and rough. Energies are electronic, with no zero-point energy unless they say so. Against 9 binding energies of H, O and small molecules on Ru, Rh and Ir, derived from measurements, the mean absolute error was 0.33 eV (29% of the mean size) in rev-vdW-DF2, 0.49 (43%) in r²SCAN+rVV10, 0.33 (29%) in optB88-vdW and 0.29 (25%) in RPBE. In rev-vdW-DF2, all of them were too strong. RPBE's error is mostly that of NH₃ and two alkanes, which it binds too weakly or not at all. In rev-vdW-DF2, 7 differences between them of over 0.2 eV (0.61 on average) were 25% off, and 100% had the right sign. So rev-vdW-DF2 missed our pass mark (0.2 eV and 25%, with differences under 50% off and 85% right in sign). Trends between faces are barely tested. No measured case had a halogen, a precursor or a large ligand, or was on Mo or a compound."], "members": [{"member": "C54-TiSi₂(131)", "rev-vdW-DF2": -0.04, "r²SCAN+rVV10": -0.13, "optB88-vdW": -0.06, "RPBE": -0.13}, {"member": "HfSi(210)", "rev-vdW-DF2": 0.32, "r²SCAN+rVV10": 0.33, "optB88-vdW": 0.37, "RPBE": 0.47}, {"member": "Mo(321)", "rev-vdW-DF2": -0.55, "r²SCAN+rVV10": -0.65, "optB88-vdW": -0.61, "RPBE": -0.88}, {"member": "ZrSi₂(021)", "rev-vdW-DF2": -0.56, "r²SCAN+rVV10": -0.6, "optB88-vdW": -0.51, "RPBE": -0.32}], "agreement": {"margin": 0.05, "all methods but RPBE": {"on_each_member's_sign": {"agree": 3, "disagree": 0, "too_close_to_tell": 1}, "on_each_pair's_order": {"agree": 5, "disagree": 0, "too_close_to_tell": 1}}, "all methods": {"on_each_member's_sign": {"agree": 3, "disagree": 0, "too_close_to_tell": 1}, "on_each_pair's_order": {"agree": 5, "disagree": 0, "too_close_to_tell": 1}}, "r²SCAN+rVV10 against rev-vdW-DF2": {"on_each_member's_sign": {"agree": 3, "disagree": 0, "too_close_to_tell": 1}, "on_each_pair's_order": {"agree": 5, "disagree": 0, "too_close_to_tell": 1}, "mean_difference": -0.055, "mean_absolute_difference_as_percent_of_the_mean_size": 16.3, "mean_absolute_difference_in_changes_between_members_as_percent_of_their_mean_size": 12.1}, "optB88-vdW against rev-vdW-DF2": {"on_each_member's_sign": {"agree": 3, "disagree": 0, "too_close_to_tell": 1}, "on_each_pair's_order": {"agree": 5, "disagree": 0, "too_close_to_tell": 1}, "mean_difference": 0.005, "mean_absolute_difference_as_percent_of_the_mean_size": 12.2, "mean_absolute_difference_in_changes_between_members_as_percent_of_their_mean_size": 12.7}, "RPBE against rev-vdW-DF2": {"on_each_member's_sign": {"agree": 3, "disagree": 0, "too_close_to_tell": 1}, "on_each_pair's_order": {"agree": 5, "disagree": 0, "too_close_to_tell": 1}, "mean_difference": -0.0075, "mean_absolute_difference_as_percent_of_the_mean_size": 55.1, "mean_absolute_difference_in_changes_between_members_as_percent_of_their_mean_size": 61.9}}}, {"quantity": "the barrier, as the rise from the reactants to the highest of them, the top and the products, in eV", "methods_and_checks": ["Plane-wave PAW DFT. rev-vdW-DF2 made the structures and vibrations, from starts that learned potentials proposed, and r²SCAN+rVV10, optB88-vdW and RPBE are single points on those structures. optB88-vdW is close kin to rev-vdW-DF2, so their agreement shows little, and RPBE has no dispersion, so it binds large fragments too weakly. A star marks what is adsorbed. Each fragment is alone in its cell on a clean face, where a film that grows is crowded and rough. Energies are electronic, with no zero-point energy unless they say so. Against 15 barriers of small molecules on Ru, Rh, Ir and NiAl, derived from measurements (three are those of functionals that match molecular beams, one of them RPBE), the mean absolute error was 0.41 eV (46% of the mean size) in rev-vdW-DF2, 0.50 (55%) in r²SCAN+rVV10, 0.35 (39%) in optB88-vdW and 0.16 (18%) in RPBE. On average rev-vdW-DF2 put the 7 from the gas 0.56 eV (77%) too low, the 5 splittings on the surface 0.29 eV (31%) too low and the 3 recombinations 0.28 eV (22%) too high. In rev-vdW-DF2, 29 differences between them of over 0.2 eV (0.87 on average) were 58% off, and 86% had the right sign. So rev-vdW-DF2 missed our pass mark (0.2 eV and 25%, with differences under 50% off and 85% right in sign). RPBE met it. Trends between faces are barely tested. No measured case had a halogen, a precursor or a large ligand, or was on Mo or a silicide."], "members": [{"member": "C54-TiSi₂(131)", "rev-vdW-DF2": 1.23, "r²SCAN+rVV10": 1.17, "optB88-vdW": 1.21, "RPBE": 1.31}, {"member": "HfSi(210)", "rev-vdW-DF2": 1.6, "r²SCAN+rVV10": 1.69, "optB88-vdW": 1.67, "RPBE": 1.75}, {"member": "Mo(321)", "rev-vdW-DF2": 0.79, "r²SCAN+rVV10": 0.81, "optB88-vdW": 0.78, "RPBE": 0.73}, {"member": "ZrSi₂(021)", "rev-vdW-DF2": 0.67, "r²SCAN+rVV10": 0.74, "optB88-vdW": 0.76, "RPBE": 1.0}], "agreement": {"margin": 0.05, "all methods but RPBE": {"on_each_member's_sign": {"agree": 4, "disagree": 0}, "on_each_pair's_order": {"agree": 5, "disagree": 0, "too_close_to_tell": 1}}, "all methods": {"on_each_member's_sign": {"agree": 4, "disagree": 0}, "on_each_pair's_order": {"agree": 5, "disagree": 1}}, "r²SCAN+rVV10 against rev-vdW-DF2": {"on_each_member's_sign": {"agree": 4, "disagree": 0}, "on_each_pair's_order": {"agree": 6, "disagree": 0}, "mean_difference": 0.03, "mean_absolute_difference_as_percent_of_the_mean_size": 5.6, "mean_absolute_difference_in_changes_between_members_as_percent_of_their_mean_size": 15.5}, "optB88-vdW against rev-vdW-DF2": {"on_each_member's_sign": {"agree": 4, "disagree": 0}, "on_each_pair's_order": {"agree": 5, "disagree": 0, "too_close_to_tell": 1}, "mean_difference": 0.0325, "mean_absolute_difference_as_percent_of_the_mean_size": 4.4, "mean_absolute_difference_in_changes_between_members_as_percent_of_their_mean_size": 12.7}, "RPBE against rev-vdW-DF2": {"on_each_member's_sign": {"agree": 4, "disagree": 0}, "on_each_pair's_order": {"agree": 5, "disagree": 1}, "mean_difference": 0.125, "mean_absolute_difference_as_percent_of_the_mean_size": 14.5, "mean_absolute_difference_in_changes_between_members_as_percent_of_their_mean_size": 38.4}}}]}